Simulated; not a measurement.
{"formula": "CdZnTe2", "space_group": "Cm", "property": "point defect", "of": {"defect": "Te on Cd's site", "site": ["Cd", "2a", 0, 0, 0]}, "method": {"name": "HSE06 supercell at one k-point, with the atoms held where r²SCAN+rVV10 left them after a search in PBEsol, and corrected for its size", "program": "VASP 6.6.1, with our DFT code for the band gap and the permittivities, and pydefect 0.10.1 for the correction"}, "notes": ["Charges from +4 to −2 were calculated, in a supercell of 48 atoms whose images lie 10.6 Å apart. There, at one mean-value k-point, away from Γ, VASP relaxed 26 defect structures with PBEsol, and then, with r²SCAN+rVV10, the best at each charge that the defect held. A relaxation stops, often at its first step in the second functional, once it is predicted to gain under 4 meV more in the first or 8 meV in the second, and that gain is counted. One that runs out of steps may have up to 50 meV left. The size correction (after Kumagai and Oba) uses a static permittivity of 10.0 to 10.6 by axis. Of two sites it is on the one that is lowest at a charge of +4, by 0.10 eV in PBEsol. Its other charges were started only there, and on another site its levels may differ.", "Only the nearest neighbours are listed, so longer bonds may be left out.", "The remaining notes are on the crystal's structure and ground state.", "The gap in r²SCAN+rVV10 is typically 20 to 30% too narrow, by our tests.", "With spin–orbit coupling a gap in r²SCAN+rVV10 is usually too narrow, so it needn't be nearer the real one than the gap without."], "caution": "Some of these results are doubtful; see the notes after them.", "values": {"host_band_gap_eV": 1.84, "stable_charges": [2, 1, 0, -2], "further_charges_may_be_stable": true, "transition_levels": [{"charges": "+2/+1", "above_valence_band_eV": 0.12, "below_conduction_band_eV": 1.72}, {"charges": "+1/0", "above_valence_band_eV": 0.33, "below_conduction_band_eV": 1.51}, {"charges": "0/-2", "above_valence_band_eV": 1.36, "below_conduction_band_eV": 0.47}]}, "structure": {"cell": {"a": 16.469, "b": 4.433, "c": 7.714, "beta": 117.39}, "sites": [["Cd", "2a", 0, 0, 0], ["Cd", "2a", 0.2414, 0, 0.9093], ["Zn", "2a", 0.4921, 0, 0.4873], ["Zn", "2a", 0.7496, 0, 0.4172], ["Te", "2a", 0.0501, 0, 0.6985], ["Te", "2a", 0.3097, 0, 0.3185], ["Te", "2a", 0.5676, 0, 0.248], ["Te", "2a", 0.8088, 0, 0.7966]], "relaxed_in": "r²SCAN+rVV10", "starting_structure": "a calculated one from the Alexandria database"}, "ground_state": {"method": "r²SCAN+rVV10", "program": "our DFT code", "energy_above_hull_meV_per_atom": 19, "magnetic_order": "none"}, "notes_on_the_results": {"notes": ["VASP then ran HSE06 on five of the defect's structures and on the perfect cell, with the atoms held. Those are the states that were stable in r²SCAN or might become so, and the hybrid hasn't tested any other charge. The valence-band top is the perfect cell's highest level, moved by r²SCAN's step from its k-point to the true top, and the gap of 1.8 eV is HSE06's by our DFT code. These values leave out spin–orbit coupling, which narrows the ground state's gap by 0.25 eV.", "As the Fermi level rises through the gap, the defect's charge goes from +2 to +1, then 0, then −2. (+2/+1) lies 0.12 eV above the valence-band top and 1.72 eV below the conduction-band bottom. (+1/0) lies 0.33 eV above the valence-band top and 1.51 eV below the conduction-band bottom. (0/−2) lies 1.36 eV above the valence-band top and 0.47 eV below the conduction-band bottom. It takes more than one electron at once, but there the charge −1 lies 0.07 eV higher, so near that a negative U isn't shown.", "Counting from the valence-band top, the study from r²SCAN+rVV10's energies, in the same gap, has (+2/+1) at 0.07 eV; (+1/0) at 0.34 eV; (0/−2) at 1.27 eV.", "At a charge of +2, it has 4 Te at 2.88 to 3.00 Å, where Cd had 4 Te at 2.80 Å. At a charge of +1, with one unpaired electron and 85% of the atoms' spin on two Te, it has 4 Te at 2.89 to 3.34 Å, where Cd had 4 Te at 2.80 Å, and lies 0.6 Å off the site. At a charge of 0, it has 3 Te at 2.87 to 2.93 Å, where Cd had 4 Te at 2.80 Å (of which 1 Te is now 3.64 Å away), and lies 1.0 Å off the site. At a charge of −2, it has 1 Zn at 2.63 Å and 2 Te at 2.86 to 3.00 Å, where Cd had 4 Te at 2.80 Å (of which 2 Te are now 3.85 to 3.93 Å away), and lies 1.8 Å off the site, and one Te atom has moved 1.5 Å away from the defect's site.", "That near the valence-band top, and at so high a charge, (+2/+1) may not lie in the gap at all, given the error of the correction for the cell's size.", "The charge +1 is stable by only 0.11 eV, which is within this method's error, so it may not be stable at all.", "The remaining notes are on the crystal's structure and ground state.", "Another structure of this formula, one from the Materials Project in space group I-42d, lies 15 meV per atom below the crystal."], "on_the_method": {"known_error": "This sort of defect wasn't checked systematically, but donors' levels deeper than 0.1 eV were 0.3 eV from measured ones on average, and anion vacancies' 0.5 eV."}}, "run_times": {"this_property": ["Our DFT code, r²SCAN single point, 2 runs (8 atoms): 11 s (45 k-points) and 26 s (160 k-points) on 4 vCPUs (AMD EPYC).", "Our DFT code, r²SCAN single point with band energies, 2 runs (8 atoms, 45 k-points): 12 s (bands at 5 k-points) and 32 s (bands at 92 k-points) on 4 vCPUs (AMD EPYC).", "Our DFT code, HSE06 single point (8 atoms, 72 k-points): 2.5 min on 16 vCPUs (AMD EPYC).", "Our DFT code, r²SCAN single point with band energies (8 atoms, 80 k-points, bands at 4 k-points): 19 s on 4 vCPUs (AMD EPYC).", "Our DFT code, r²SCAN DFPT Γ-point phonons, permittivity and Born charges with their ground state (8 atoms, 96 k-points, 450-point k-mesh for the density and further k-points of its own for the field's response): 2.1 min on 16 vCPUs (AMD EPYC).", "pydefect, finite-size charge corrections, 29 runs: 2 to 3 s each on 4 vCPUs (AMD EPYC), summing to 68 s.", "Its runs, timed or not, include those on the perfect crystal, and the semilocal search for the defect's structures."]}}